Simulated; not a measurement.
{"formula": "Sr3Rh4Sn4", "space_group": "I-43m", "property": "optical response and colour of a metal", "method": {"name": "r²SCAN", "program": "dft", "known_error": "In our tests on 21 metals, its reflectance near 633 nm missed the measured one by 4 percentage points in the median, but by 19 to 28 in copper, TiN and AuAl₂, and in an earlier test by 38 in VN."}, "notes": ["The spectrum is that of independent particles, without local fields or spin–orbit coupling. The free electrons' damping isn't calculated, but taken as 0.1 eV. The transitions between bands are smeared by 0.1 eV, and their lifetimes, which would smooth peaks and dips, are left out.", "A reflectance is a flat surface's at normal incidence, and the colour is that of its mirror reflection in daylight. They and ε are means over polarisations. The film is free-standing and has that mean ε, and the sunlight is AM1.5G. The sphere is far smaller than the wavelength, and a value for a range is a mean over photon energy. The dip is the lowest clear local minimum from 390 to 750 nm, and its place is only rough.", "The lowest plasmon is taken as the first energy at which ε₁ rises through zero with an ε₂ under 2, or under 5 if that zero is sharp. The strongest peak of energy loss can lie far higher. Over 8 eV ε₁ often grazes zero, so the plasmon can be many eV wide, and another zero could have counted. Its energy hasn't been tested against measurement."], "values": {"unscreened_plasma_energy_of_free_electrons_eV": 2.27, "lowest_plasmon_eV": 12.07, "interband_onset_eV": null, "reflectance_percent": {"450 nm": 44, "550 nm": 46, "633 nm": 43, "650 nm": 45}, "permittivity_at_633_nm": {"ε1": 1.3, "ε2": 12}, "dip_in_reflectance": {"wavelength_nm": 390, "reflectance_percent": 36}, "interband_ε2": {"0.5 eV": 81, "0.75 eV": 39, "1 eV": 33, "1.25 eV": 19, "1.5 eV": 14, "2 eV": 12, "3 eV": 8.5, "5 eV": 6.4}, "colour_CIELAB": {"L*": 73, "a*": -6, "b*": 1, "C*": 6}, "sunlight_absorbed_by_an_opaque_piece_percent": 48, "daylight_through_a_10_nm_film_percent": 32, "absorption_of_a_small_sphere_in_water_um2_per_um3": {"400 to 700 nm": 21, "700 to 1350 nm": 7.8}, "mean_interband_ε2_from_800_to_2500_nm": 33}, "structure": {"cell": {"a": 8.111}, "sites": [["Sr", "6b", 0, 0.5, 0.5], ["Rh", "8c", 0.1267, 0.1267, 0.1267], ["Sn", "8c", 0.3097, 0.3097, 0.3097]], "relaxed_in": "r²SCAN", "starting_structure": "a calculated one, made by putting other elements into a structure from the Materials Project or the Crystallography Open Database and relaxing it with the learned potential PET-OMat"}, "ground_state": {"method": "r²SCAN", "program": "dft", "energy_above_hull_meV_per_atom": 0, "magnetic_order": "none"}, "notes_on_the_results": {"notes": ["The mean ε₁ first rises through zero at 0.21 eV, but with an ε₂ of 100 that is too damped to count as a plasmon. The lowest zero that is sharp, or has little loss, is the plasmon at 12.07 eV.", "The mean ε₂ of the transitions between bands is already over 1 at 0.3 eV, the lowest energy that is looked at, so no onset is given. A clear window, in which it stays under 1 just above the plasmon, is looked for only where the plasmon lies under 5 eV.", "The absorption of a small sphere of it in water has no strong, clear peak between 0.5 and 5 eV, but rises to 75 μm² per μm³ by 5 eV. The sphere's plasmon needs ε₁ near −3.5 and a small ε₂."]}, "run_times": {"this_property": ["r²SCAN single point with independent-particle optics (11 atoms, 6×6×6 k-mesh, 188 bands, k·p interpolation between the k-points): 86 s on 4 vCPUs (AMD EPYC)."]}}